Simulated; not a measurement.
{"formula": "MgHfPt4Si2", "space_group": "Amm2", "property": "optical response and colour of a metal", "method": {"name": "r²SCAN", "program": "dft", "known_error": "In our tests on 21 metals, its reflectance near 633 nm missed the measured one by 4 percentage points in the median, but by 19 to 28 in copper, TiN and AuAl₂, and in an earlier test by 38 in VN."}, "notes": ["The spectrum is that of independent particles, without local fields or spin–orbit coupling. The free electrons' damping isn't calculated, but taken as 0.1 eV. The transitions between bands are smeared by 0.1 eV, and their lifetimes, which would smooth peaks and dips, are left out.", "A reflectance is a flat surface's at normal incidence, and the colour is that of its mirror reflection in daylight. They and ε are means over polarisations. The film is free-standing and has that mean ε, and the sunlight is AM1.5G. The sphere is far smaller than the wavelength, and a value for a range is a mean over photon energy.", "The lowest plasmon is taken as the first energy at which ε₁ rises through zero with an ε₂ under 2, or under 5 if that zero is sharp. The strongest peak of energy loss can lie far higher. Over 8 eV ε₁ often grazes zero, so the plasmon can be many eV wide, and another zero could have counted. Its energy hasn't been tested against measurement."], "values": {"unscreened_plasma_energy_of_free_electrons_eV": 3.61, "least_unscreened_plasma_energy_over_polarisations_eV": 2.62, "polarisation_of_plasmon_and_onset": "along b", "lowest_plasmon_eV": 19.46, "interband_onset_eV": null, "reflectance_percent": {"450 nm": 46, "550 nm": 45, "633 nm": 50, "650 nm": 50}, "permittivity_at_633_nm": {"ε1": 7.7, "ε2": 20}, "interband_ε2": {"0.5 eV": 20, "0.75 eV": 17, "1 eV": 20, "1.25 eV": 19, "1.5 eV": 16, "2 eV": 19, "3 eV": 16, "5 eV": 10}, "colour_CIELAB": {"L*": 73, "a*": 4, "b*": 0, "C*": 4}, "sunlight_absorbed_by_an_opaque_piece_percent": 51, "daylight_through_a_10_nm_film_percent": 26, "width_of_hyperbolic_range_eV": 0.0, "absorption_of_a_small_sphere_in_water_um2_per_um3": {"400 to 700 nm": 12, "700 to 1350 nm": 4.6}, "mean_interband_ε2_from_800_to_2500_nm": 18}, "structure": {"cell": {"a": 6.956, "b": 3.646, "c": 9.935}, "sites": [["Mg", "2a", 0, 0, 0], ["Hf", "2b", 0.5, 0, 0.0872], ["Pt", "4c", 0.2055, 0, 0.6769], ["Pt", "4c", 0.2969, 0, 0.4011], ["Si", "2a", 0, 0, 0.2749], ["Si", "2b", 0.5, 0, 0.8075]], "relaxed_in": "r²SCAN", "starting_structure": "a calculated one from the Open Quantum Materials Database"}, "ground_state": {"method": "r²SCAN", "program": "dft", "energy_above_hull_meV_per_atom": 28, "magnetic_order": "none"}, "notes_on_the_results": {"notes": ["The free electrons' plasma energy is 3.61 eV (2.6 along a, 5.0 along b and 2.7 along c). The plasmon is given for light polarised along b, where the crystal conducts best. That polarisation's ε₁ first rises through zero at 0.91 eV, but with an ε₂ of 26 that is too damped to count as a plasmon. The lowest zero that is sharp, or has little loss, is the plasmon at 19.46 eV.", "Up to 8 eV, the mean ε₂ of the transitions between bands has local peaks of 20 at 1.1 eV and 20 at 1.9 eV. For light polarised along b, the ε₂ of the transitions between bands is already over 1 at 0.3 eV, the lowest energy that is looked at, so no onset is given. A clear window, in which it stays under 1 just above the plasmon, is looked for only where the plasmon lies under 5 eV.", "At 633 nm, depending on the polarisation, it reflects 52% along a, 46% along b and 51% along c, a contrast of 6 points.", "The absorption of a small sphere of it in water has no strong, clear peak between 0.5 and 5 eV, but rises to 47 μm² per μm³ by 5 eV. The sphere's plasmon needs ε₁ near −3.5 and a small ε₂.", "From 5.75 eV to 8 eV, the highest that is looked at, ε₁ is negative for one polarisation and positive for another, and that is the widest of several such stretches. But to count as hyperbolic it has to be larger in size than ε₂ in both, and no such range is 0.05 eV wide. Within that stretch it comes nearest at 6.08 eV, where ε is −2.8 + 8.9i along a, −0.31 + 8.1i along b and 1.1 + 6.6i along c."]}, "run_times": {"this_property": ["r²SCAN single point with independent-particle optics (8 atoms, 540 k-points, 270-point k-mesh for the optics, 123 bands, k·p interpolation between the k-points): 2.1 min on 4 vCPUs (Intel Xeon)."]}}